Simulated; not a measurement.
{"formula": "KRhTe2", "space_group": "R-3m", "property": "refractive index and optical absorption", "method": {"name": "r²SCAN+rVV10 by independent particles, moved to HSE06's gap, without excitons, local fields, phonons or spin–orbit coupling", "program": "dft", "known_error": "In our tests on 54 crystals with direct gaps over 1.2 eV, it missed the refractive index measured below the gap by 3% on average, while Abbe numbers were about a quarter too high, and absorption near the edge was often only half the measured."}, "notes": ["The onsets share the error of HSE06's gap. In our tests on 13 compounds of Ru, Rh or Os without moments, to which it gave under 2.3 eV, HSE06's gap was always wider than the measured one, by 0.35 eV on average.", "Coordinates of k are in the reciprocal axes of the conventional cell.", "The remaining notes are on the crystal's structure and ground state.", "Without spin–orbit coupling, a narrow gap in r²SCAN+rVV10 of a compound of Sb, Te, Hg or Tl can be too wide as well as too narrow.", "With spin–orbit coupling a gap in r²SCAN+rVV10 is usually too narrow, so it needn't be nearer the real one than the gap without."], "caution": "Some of these results are doubtful; see the notes after them.", "values": {"refractive_index_at_long_wavelengths": 3.52, "electronic_permittivity": 12.4, "refractive_index_at_589_nm": 4.06, "refractive_index_at_589_nm_by_polarisation": {"across c": 4.6, "along c": 2.83}, "birefringence_at_long_wavelengths": 0.825, "birefringence_at_589_nm": 1.765, "abbe_number": null, "onset_of_direct_absorption_at_1_per_μm_eV": 1.36, "onset_above_band_gap_eV": 0.34, "onset_of_direct_absorption_at_10_per_μm_eV": 1.61, "direct_absorption_at_589_nm_per_μm": 57, "efficiency_of_an_ideal_solar_cell_0.5_μm_thick_by_direct_absorption_percent": 22.7}, "structure": {"cell": {"a": 4.088, "c": 22.895}, "sites": [["K", "3a", 0, 0, 0], ["Rh", "3b", 0, 0, 0.5], ["Te", "6c", 0, 0, 0.2233]], "relaxed_in": "r²SCAN+rVV10", "starting_structure": "a calculated one from the Alexandria database"}, "ground_state": {"method": "r²SCAN+rVV10", "program": "dft", "energy_above_hull_meV_per_atom": 21, "magnetic_order": "none"}, "notes_on_the_results": {"notes": ["Every transition is moved up by 0.40 eV, which makes the least direct gap 1.36 eV, as in HSE06. The band gap in HSE06 is 1.02 eV, and without phonons nothing is absorbed between the two.", "The transition across r²SCAN+rVV10's least direct gap, at a point near k = (0.23, 0, 0.73), is allowed: its Kane energy 2|p|²/m is 1.29 eV, as a mean over polarisations (1.2 across c and 1.5 along c).", "Up to 8 eV, the mean ε₂, smoothed by 0.1 eV, has peaks of 20 at 2.1 eV, 7.0 at 4.9 eV and 11 at 6.2 eV.", "Light of 589 nm lies above the direct gap, so the index there is the real part of a complex one, which we haven't tested and which can change fast with the wavelength. The mean index doesn't rise from 656 nm to 486, where it is 4.79 and 3.07, so it has no Abbe number.", "Sunlight (AM1.5G) offers 47.3 mA/cm² above the band gap of 1.02 eV, of which a film 500 nm thick on a mirror, with no reflection at its front, absorbs 34.3 by direct transitions. With only the radiative loss of a perfect absorber with that gap, a film's efficiency would be 22.7%. With so indirect a gap a real film also absorbs with a phonon's help, as silicon does, and could be far more efficient.", "Spin–orbit coupling, which is left out, narrows the least direct gap by 0.14 eV, and may move the onsets by as much. A solar cell's efficiency could be far from this one.", "The remaining notes are on the crystal's structure and ground state.", "Another structure of this formula, one from Alexandria in space group P-3m1, lies 16 meV per atom below the crystal."]}, "run_times": {"this_property": ["HSE06 single point with band energies (4 atoms, 196 k-points, bands at 3 k-points): 19 s on 16 vCPUs (Intel Xeon).", "HSE06 single point (4 atoms, 196 k-points): 15 s on 16 vCPUs (Intel Xeon).", "r²SCAN+rVV10 single point with independent-particle optics (4 atoms, 338 k-points, 169-point k-mesh for the optics, 55 bands, k·p interpolation between the k-points): 26 s on 4 vCPUs (Intel Xeon).", "r²SCAN+rVV10 single point with independent-particle optics (4 atoms, 338 k-points, 1 k-point for the optics, 12 empty bands): 16 s on 4 vCPUs (Intel Xeon).", "Together these used 12 vCPU-minutes."]}}